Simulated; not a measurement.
{"formula": "LaCu2Zn9", "space_group": "I4_1/amd", "property": "Bader charges", "method": {"name": "r²SCAN, with Bader's analysis of the density", "program": "our DFT code", "known_error": "In our tests on over 100 crystals, our DFT code's and VASP's mean charges of an element differed by 0.01 e in the median, and by about 0.3 e at most, in perchlorates, where our DFT code's match a calculation with all the electrons."}, "notes": ["Sites are numbered by element in the order of the structure's list, and are given only where an element's atoms differ by 0.05 e or more.", "A Bader charge is not an oxidation state: in a salt it's usually smaller, and in an alloy it also counts how the atoms share the space.", "Our own script averages the atoms' charges, and gives any maximum of the density on a bond between two like atoms of a non-metal or metalloid to those atoms.", "Electrons between the atoms, as in an electride, count as an atom's unless the density has a maximum there."], "values": {"mean_charges_e": {"La": 1.47, "Cu": -0.36, "Zn": -0.08}, "charges_of_unlike_sites_e": {"Zn1": 0.07, "Zn2": -0.1}, "mean_basin_volumes_Å3": {"La": 22.1, "Cu": 14.0, "Zn": 14.8}}, "structure": {"origin_choice": 2, "cell": {"a": 10.454, "c": 6.702}, "sites": [["La", "4a", 0, 0.75, 0.125], ["Cu", "8d", 0, 0, 0.5], ["Zn", "4b", 0, 0.25, 0.375], ["Zn", "32i", 0.1229, 0.045, 0.1872]], "relaxed_in": "r²SCAN", "starting_structure": "a calculated one from the Alexandria database"}, "ground_state": {"method": "r²SCAN", "program": "our DFT code", "energy_above_hull_meV_per_atom": 0, "magnetic_order": "none"}, "run_times": {"this_property": ["Our DFT code, r²SCAN single point with Bader charges (24 atoms, 256 k-points): 19 s on 16 vCPUs (AMD EPYC)."]}}